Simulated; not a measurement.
{"formula": "RbLiUCl5", "space_group": "C2/c", "property": "band gap", "method": {"name": "HSE06, without phonons or spin–orbit coupling", "program": "dft", "known_error": "We have no test on such magnets, and in our tests on four magnetic dioxides of actinides HSE06 missed the measured gap by 0.3 eV on average."}, "notes": ["The least direct gap is taken within one spin.", "Spin–orbit coupling, which is left out, splits a partly filled f shell, and may change this gap markedly.", "Coordinates of k are in the reciprocal axes of the conventional cell.", "The remaining notes are on the crystal's structure and ground state.", "The ground state's moments on uranium are the spins alone, without the orbital moments that spin–orbit coupling brings. The real moments on uranium, and their order, may be quite different, or they may vanish.", "r²SCAN+U can choose the wrong magnetic order, or give one to a crystal that really has none."], "caution": "The crystal's structure or ground state is in some doubt; see the notes after the results.", "structure": {"cell": {"a": 9, "b": 12.27, "c": 10.2, "beta": 112.59}, "sites": [["Rb", "4e", 0, 0.3529, 0.25], ["Li", "4e", 0, 0.6891, 0.25], ["U", "4a", 0, 0, 0], ["Cl", "4e", 0, 0.089, 0.25], ["Cl", "8f", 0.1128, 0.2017, 0.6183], ["Cl", "8f", 0.1862, 0.4298, 0.9262]], "relaxed_in": "r²SCAN+U (U = 1 eV on uranium)", "starting_structure": "a calculated one from the Alexandria database"}, "values": {"band_gap_eV": 3.09, "gap_type": "indirect, but nearly direct", "valence_top_at": "zone-boundary point k = (0, 1, 0)", "conduction_bottom_at": "Γ", "least_direct_gap_eV": 3.12, "least_direct_gap_at": "Γ", "band_gap_with_spin_orbit_eV": null, "sizes_of_the_largest_moments_within_atomic_spheres_μB": {"U": 2.72}}, "ground_state": {"method": "r²SCAN+U", "program": "dft", "energy_above_hull_meV_per_atom": 51, "band_gap_eV": 2.44, "band_gap_with_spin_orbit_eV": 2.18, "magnetic_order": "ferromagnetic", "kind_of_order_is_decided_in_this_method": false}, "notes_on_the_results": {"notes": ["Both edges belong to the majority spin.", "HSE06 with spin–orbit coupling isn't set up here for magnets. The change that the coupling makes in r²SCAN+U would leave a gap of 2.83 eV, but what it does to this partly filled shell there needn't hold in HSE06.", "The remaining notes are on the crystal's structure and ground state.", "The magnetic order is undecided, since the lowest states are too close to rank with confidence."]}, "run_times": {"this_property": ["HSE06 single point with band energies (16 atoms, 18 k-points, bands at 5 k-points, spin-polarised): 6.5 min on 16 vCPUs (AMD EPYC).", "HSE06 single point with band energies (16 atoms, 18 k-points, bands at 5 k-points, spin-polarised): 7.9 min on 32 vCPUs (Intel Xeon).", "PBEsol+U single point, 2 runs (16 atoms, 9 k-points, spin-polarised): 21 s to 2.7 min each on 4 vCPUs (Intel Xeon).", "PBEsol+U search for the lowest filling of the orbitals (16 atoms, 9 k-points, spin-polarised, light settings): 3.4 min on 4 vCPUs (Intel Xeon).", "Together these used 6.4 vCPU-hours."]}}